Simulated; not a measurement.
{"formula": "MgIn2S4", "space_group": "Imma", "property": "relaxed structure and ground state", "method": {"name": "SCAN", "program": "VASP 6.6.1", "in_general": "The crystal is relaxed with density functional theory in VASP, a plane-wave PAW code, using SCAN, a meta-GGA functional, with spin. DFT starts from a learned potential's guess (PET-MAD or PET-OMat) where that lies near the starting structure, and from the starting structure too where the guess goes far. A few collinear magnetic orders are tried wherever a moment survives, and the relaxation keeps the starting symmetry unless such an order lowers it. All this is at 0 K, for perfectly ordered crystals, without zero-point energy, spin–orbit coupling, a Hubbard U or long-range dispersion forces. VASP gives the energies, forces and stresses, and our own optimiser moves the atoms and the cell, with the stress corrected for the finite cutoff.", "caveats": ["The real crystal is a cubic spinel that is mostly inverse, with Mg and In mixed on the octahedral sites. This is an ordered model of the wholly inverse one, in Imma, whose a and b axes lie at 45° to the cube's."]}, "structure": {"cell": {"a": 7.641, "b": 7.564, "c": 10.698}, "sites": [["Mg", "4a", 0, 0, 0], ["In", "4c", 0.25, 0.25, 0.25], ["In", "4e", 0, 0.25, 0.6155], ["S", "8h", 0, 0.012, 0.2414], ["S", "8i", 0.2278, 0.25, 0.008]], "relaxed_in": "SCAN", "starting_structure": "a guess, made by putting its elements into the structure of NiFe2O4 from the Materials Project", "before_relaxation": {"space_group": "Imma", "cell": {"a": 7.584, "b": 7.587, "c": 10.657}, "sites": [["Mg", "4a", 0, 0, 0], ["In", "4c", 0.25, 0.25, 0.25], ["In", "4e", 0, 0.25, 0.6225], ["S", "8h", 0, 0.0135, 0.2477], ["S", "8i", 0.2404, 0.25, 0.0084]]}}, "values": {"volume_Å3_per_atom": 22.08, "density_g_per_cm3": 4.11, "formation_energy_eV_per_atom": -1.027, "band_gap_eV": 1.49, "least_direct_gap_eV": 1.49, "magnetic_order": "none"}, "notes_on_the_results": {"notes": ["Relaxed MgIn₂S₄: space group Imma, 14 atoms in the primitive cell, 22.08 Å³ per atom, 4.11 g/cm³", "Neighbours: Mg has 6 S (4 at 2.57 and 2 at 2.58 Å) [MgS₆ octahedron, angles 85 to 95°]. In1 has 6 S (2 at 2.59 and 4 at 2.63 Å) [InS₆ octahedron, angles 85 to 95°]. In2 has 4 S (2 at 2.46 and 2 at 2.50 Å) [InS₄ tetrahedron, angles 105 to 115°]. S1 has 3 In (1 at 2.50 and 2 at 2.63 Å) and 1 Mg at 2.58 Å. S2 has 2 In at 2.46 and 2.59 Å and 2 Mg at 2.57 Å. The shortest Mg–Mg distance is 3.78 Å, Mg–In 3.79 Å and In–In 3.82 Å.", "Formation energy: −1.027 eV per atom, from hcp Mg (space group P6_3/mmc), tetragonal In (space group I4/mmm) and orthorhombic S₈ (space group Fddd).", "Magnetism: no moments survive from a start with parallel spins.", "Band gap (SCAN): 1.49 eV, direct, at Γ."]}, "run_times": {"this_calculation": ["The learned potential PET-MAD, first guess at the structure, which DFT may not use (14 atoms): 12 s on 4 vCPUs (Intel Xeon).", "VASP, SCAN single point, 2 runs (14 atoms): 4.9 min (16 k-points, spin-polarised, light settings) and 11 min (72 k-points) on 4 vCPUs (AMD EPYC).", "The learned potential PET-OMat, finite-difference Hessian to precondition DFT's relaxation (14 atoms): 7 s on 4 vCPUs (AMD EPYC).", "VASP, SCAN relaxation (14 atoms, 16 k-points, 3 steps): 4.3 min on 16 vCPUs (AMD EPYC).", "VASP, SCAN single point with band energies (14 atoms, 3×3×3 k-mesh, bands at 102 k-points): 14 min on 16 vCPUs (AMD EPYC).", "Together these used 6.0 vCPU-hours."]}}